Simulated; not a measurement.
{"compound": "Mo(C15H22)(CO)3", "formula": "C18H22MoO3", "g_per_mol": 382.3, "ligands_with_charges_guessed_from_their_bond_lengths": {"C15H22": "Cc1ccc2c(c1)C(C)(C)CCCC2C, bound by 6 C in the start", "CO": "[C-]#[O+], bound by 1 C in the start"}, "crystal": "This packing is hypothetical. The start is the measured structure of Cr(C15H22)(CO)3 (at 293 K, Bahija Abouhamza et al., 1999, Acta Crystallographica Section C 55 361; COD 2008277), with its Cr replaced by Mo. A real crystal of the compound, if there is one, may pack or join in another way, which would probably make it less volatile. As it's used here, it's in P2_12_12_1 and is made of molecules, with 4 C18H22MoO3 in a primitive cell.", "method": "Plane-wave PAW DFT in VASP 6.6.1, at 520 eV, without spin–orbit coupling. rev-vdW-DF2 relaxed the crystal, with its cell and in its starting symmetry unless a mode at Γ proved clearly unstable, and the free molecule. r²SCAN-D4, r²SCAN+rVV10 and, in all but the dearest crystals, PBE0-D4 are single points on those structures. The compound is taken to stay this crystal and to evaporate whole: melting, other crystal forms, the loss of a ligand and decomposition weren't calculated, so a value doesn't show that it can be sublimed. Each molecule is in a cube that keeps it over 9 Å from its images, with a dipole correction. The crystal's k-mesh is 2×2×1 for its energies, in a primitive cell of 9.1×10.4×17.6 Å, and repeats over at least 10.5 Å for its relaxation. PBE0's exact exchange is cut off at 7 Å in both phases. No larger or smaller molecule was tried in the vapour. Its vibrations weren't calculated, so it has no vapour pressure, and the crystal's stability is untested.", "known_errors": ["In a check against measurements, rev-vdW-DF2 met our marks for enthalpies and temperatures, but missed our mark for changes between like compounds. They're mostly halides, carbonyls, cyclopentadienyls and β-diketonates, with no amide or alkoxide. Some vibrations, single points and gases' shapes were redone after its first scores.", "On 69 measured crystals the enthalpy's mean error was 13% in rev-vdW-DF2, 13% in r²SCAN-D4, 19% in r²SCAN+rVV10 and 11% in PBE0-D4, with biases of +8%, +3%, +17% and +3%. Part of that is the measurements', as two of one compound differ by 13% on average, in the 39 that have several. In rev-vdW-DF2 the change between 92 like pairs was off by 14 kJ/mol (81% of its mean size), with the right sign in 40 of the 53 changes of 10 kJ/mol or more.", "On 29, the kelvins at which a measured pressure is reached were off by 8%, 12%, 8% and 12%, in that order of methods, and the pressures by a mean 1.0, 1.6, 1.0 and 1.7 powers of ten. For the 16 metal-organics, hypothetical packings included, log10 of the calculated pressure over the measured one averaged +1.2, +1.9, +0.1 and +2.4, and 9 M(acac)3's entropies of sublimation were 12 to 20% too high, which r²SCAN+rVV10's high enthalpies offset.", "Hypothetical packings were off by 24% in 25 enthalpies and 15% in 6 temperatures, in rev-vdW-DF2. The worst temperature, ZrBr4's, was off by -44%.", "A second DFT program, our DFT code, repeated 44 early crystals' static energies on the same structures. It differed by a mean 1.5% in r²SCAN+rVV10, but was always lower in rev-vdW-DF2: by 4 to 7% for compounds with carbon, and by up to 18% for halides.", "In small crystals, 680 eV (six tested) or finer grids (five) moved the static energies by 0.6% at most. Another 3 Å on the least vacuum and the mesh's least repeat (eleven) moved them by up to 0.3%, or 2% in SbI3. A larger cell for the vibrations moved six crystals' entropies by up to 1.6%, and their lowest optical modes by up to 7%, but in 39 whose first cell had forces of over 0.04 eV/Å it moved the entropy by up to 6%, and in 17 of those a low mode by 10 to 58%. ", "For a random 30 early molecules of over 35 atoms, a longer search of the gas's shapes, from another seed, gained at most 0.6 kJ/mol (0.3% of the static energy). "], "spin": {"net_unpaired_electrons": "0", "about": "No other spin of the crystal's own molecule was calculated."}, "sublimation": [{"change": "Mo(C15H22)(CO)3, crystal → Mo(C15H22)(CO)3, gas", "static_energy_kJ_per_mol": {"rev-vdW-DF2": 129.0, "r²SCAN-D4": 118.1, "r²SCAN+rVV10": 136.8, "PBE0-D4": 113.1, "range": "23.7 kJ/mol, 19% of their mean size"}, "enthalpy_at_298_K_kJ_per_mol_guessed_as_2RT_less": {"rev-vdW-DF2": 124.0, "r²SCAN-D4": 113.2, "r²SCAN+rVV10": 131.8, "PBE0-D4": 108.1, "range": "23.7 kJ/mol, 20% of their mean size"}}], "parts_of_the_first_static_energy_kJ_per_mol": {"parting_the_rigid_molecules_in_rev-vdW-DF2": 134.0, "their_relaxing_in_the_gas_in_rev-vdW-DF2": -5.0, "the_D4_term_of_r²SCAN-D4": 69.7, "the_D4_term_of_PBE0-D4": 111.7}, "in_rev-vdW-DF2": {"mean_bonds_Å": {"relaxed_crystal": {"Mo–C": 2.248}, "gas": {"Mo–C": 2.238}}, "crystal": {"density_g_per_cm3": 1.524, "short_contacts_between_molecules_Å": {"C···H": 2.65, "O···H": 2.41, "H···H": 2.22, "Mo···O": 4.35}, "space_group": "P2_12_12_1", "hall_symbol": "P 2ac 2ab", "cell_Å_and_degrees": [9.138, 10.371, 17.582, 90.0, 90.0, 90.0], "fractional_sites": "Mo 0.6796 0.6311 0.4273; O 0.7222 0.9202 0.4757; O 0.3633 0.6916 0.3701; O 0.7955 0.6906 0.2640; C 0.7060 0.8116 0.4576; C 0.4839 0.6739 0.3916; C 0.7513 0.6748 0.3264; C 0.0243 0.4313 0.3294; C 0.3862 0.3036 0.4081; C 0.5167 0.3758 0.2933; C 0.5938 0.5681 0.6220; C 0.7399 0.1553 0.3203; C 0.8803 0.2247 0.3439; C 0.6051 0.1791 0.3698; C 0.8715 0.3733 0.3405; C 0.5403 0.3179 0.3734; C 0.8122 0.5419 0.5331; C 0.8753 0.4927 0.4662; C 0.5792 0.4549 0.4935; C 0.6616 0.5221 0.5490; C 0.7915 0.4246 0.4102; C 0.6391 0.4014 0.4248; H 0.0231 0.5376 0.3298; H 0.0686 0.3992 0.2744; H 0.1012 0.3981 0.3734; H 0.3191 0.2445 0.3695; H 0.3313 0.3975 0.4146; H 0.3888 0.2550 0.4639; H 0.4556 0.3062 0.2583; H 0.6180 0.3993 0.2628; H 0.4512 0.4646 0.2975; H 0.6148 0.4971 0.6675; H 0.4747 0.5794 0.6162; H 0.6413 0.6609 0.6398; H 0.7610 0.0503 0.3205; H 0.7149 0.1802 0.2607; H 0.9137 0.1957 0.4019; H 0.9692 0.1941 0.3055; H 0.5165 0.1160 0.3484; H 0.6275 0.1471 0.4287; H 0.8071 0.3989 0.2898; H 0.8803 0.5947 0.5734; H 0.9913 0.5102 0.4565; H 0.4624 0.4447 0.5043"}, "gas": {"Mo(C15H22)(CO)3": {"search": "The learned potential OrbMol-v2 relaxed 32 shaken starts, with any groups turned, and no other isomer tried. DFT relaxed the shape that it has in the crystal's start, and the potential's lowest. They ended within 0.3 kJ/mol. One ring was then turned halfway to its next atom and it was relaxed again, which lowered it by 0.5 kJ/mol.", "ligand_atoms_at_bonding_distance": "Mo has 9 C", "dipole_D": 7.55, "structure_Å": "Mo 0.831 -0.101 -0.718; O -0.840 -2.486 -1.882; O 3.402 -1.699 -1.544; O 0.822 1.248 -3.551; C -0.208 -1.586 -1.476; C 2.431 -1.107 -1.259; C 0.830 0.715 -2.507; C -0.119 -2.720 2.320; C -2.788 2.300 -0.022; C -3.049 -0.121 -0.341; C 2.158 3.092 0.028; C -3.190 -0.421 2.736; C -1.883 -1.104 3.133; C -3.055 0.916 2.008; C -1.006 -1.531 1.938; C -2.415 0.933 0.588; C 1.963 0.810 1.147; C 1.165 -0.274 1.610; C -0.045 1.840 0.275; C 1.369 1.897 0.481; C -0.236 -0.336 1.388; C -0.884 0.786 0.727; H 0.552 -3.012 1.497; H -0.760 -3.583 2.554; H 0.488 -2.514 3.216; H -3.883 2.362 -0.101; H -2.380 2.424 -1.037; H -2.451 3.141 0.605; H -2.839 -1.159 -0.060; H -2.681 0.019 -1.369; H -4.144 0.007 -0.345; H 2.096 3.899 0.778; H 1.773 3.489 -0.922; H 3.219 2.838 -0.109; H -3.786 -0.245 3.648; H -3.785 -1.119 2.120; H -1.294 -0.448 3.802; H -2.126 -2.007 3.719; H -4.069 1.340 1.900; H -2.493 1.626 2.645; H -1.679 -1.891 1.145; H 3.042 0.792 1.311; H 1.664 -1.100 2.111; H -0.490 2.677 -0.260"}}}, "run_times": ["r²SCAN single point on a molecule, to choose its spin, in VASP (44 atoms): 68 s on 16 vCPUs (AMD EPYC).", "rev-vdW-DF2 relaxation of a crystal and its cell in VASP (176 atoms): 4,277 s on 16 vCPUs (AMD EPYC).", "single points on a crystal, up to r²SCAN+rVV10, in VASP (176 atoms): 702 s on 16 vCPUs (AMD EPYC).", "single points on a crystal, up to PBE0, in VASP (176 atoms): 4,639 s on 16 vCPUs (AMD EPYC).", "rev-vdW-DF2 single point on a molecule in its crystal's shape, in VASP (44 atoms): 158 s on 16 vCPUs (AMD EPYC).", "a search of a molecule's shapes, with the learned potential OrbMol-v2 (44 atoms): 322 s on 8 vCPUs (AMD EPYC).", "rev-vdW-DF2 relaxation of a molecule in VASP, 3 runs (44 atoms): 2,237 to 4,220 s each on 16 vCPUs (AMD EPYC).", "single points on a molecule, up to r²SCAN+rVV10, in VASP (44 atoms): 804 s on 16 vCPUs (AMD EPYC).", "single points on a molecule, up to PBE0, in VASP (44 atoms): 461 s on 16 vCPUs (AMD EPYC)."]}